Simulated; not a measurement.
{"formula": "HoTaO4", "space_group": "C2/c", "property": "point defect", "of": {"defect": "O vacancy", "site": ["O", "8f", 0.2442, 0.4687, 0.2133]}, "method": {"name": "DD-RSH-CAM supercell at one k-point, with the atoms held where r²SCAN left them after a search in PBEsol, and corrected for its size, with a higher spin's energy counted from its closed shell's by a second code", "program": "VASP 6.6.1, with our DFT code for the band gap and the permittivities, our DFT code for the energy of a higher spin against its closed shell, and pydefect 0.10.1 for the correction", "known_error": "Seven anion vacancies' levels were 0.2 eV from measured ones on average. None of those checks against measurement had a state whose energy was counted from its closed shell's by a second code, as one is here."}, "notes": ["Charges from +2 to −2 were calculated, in a supercell of 60 atoms whose images lie 9.8 Å apart. There, at one mean-value k-point, away from Γ, VASP relaxed eleven defect structures with PBEsol, and then, with r²SCAN, the best at each charge that the defect held. A relaxation stops, often at its first step in the second functional, once it is predicted to gain under 4 meV more in the first or 8 meV in the second, and that gain is counted. One that runs out of steps may have up to 50 meV left. The size correction (after Kumagai and Oba) uses a static permittivity of 13 to 29 by axis. Of two sites it is on the one that is lowest at a charge of +2, by 0.11 eV in PBEsol. Its other charges were started only there, and on another site its levels may differ.", "The remaining notes are on the crystal's structure and ground state.", "Ho is calculated as trivalent, with its 4f electrons held in the core, so their moment and levels are left out. Its PAW file is pslibrary's, regenerated with an added f projector that was set by agreement with VASP.", "The gap in r²SCAN is usually too narrow, but the 4f levels that are left out, above all Pr's and Tb's, can really lie inside a wide gap, and make the real one narrower still.", "The ground state's values with spin–orbit coupling are our DFT code's without it, plus the changes that VASP finds in r²SCAN, since our DFT code can't add it with our PAW files that hold 4f electrons in the core."], "caution": "Some of these results are doubtful; see the notes after them.", "values": {"host_band_gap_eV": 6.97, "stable_charges": [2, 1, 0, -1, -2], "transition_levels": [{"charges": "+2/+1", "above_valence_band_eV": 4.29, "below_conduction_band_eV": 2.68}, {"charges": "+1/0", "above_valence_band_eV": 4.66, "below_conduction_band_eV": 2.32}, {"charges": "0/-1", "above_valence_band_eV": 5.96, "below_conduction_band_eV": 1.01}, {"charges": "-1/-2", "above_valence_band_eV": 6.35, "below_conduction_band_eV": 0.63}]}, "structure": {"cell": {"a": 6.963, "b": 10.901, "c": 5.048, "beta": 130.83}, "sites": [["Ho", "4e", 0, 0.1312, 0.25], ["Ta", "4e", 0, 0.6026, 0.25], ["O", "8f", 0.1587, 0.2894, 0.6604], ["O", "8f", 0.2442, 0.4687, 0.2133]], "relaxed_in": "r²SCAN", "starting_structure": "a calculated one from the Materials Project"}, "ground_state": {"method": "r²SCAN", "program": "our DFT code", "energy_above_hull_meV_per_atom": 0, "magnetic_order_without_4f_moments": "none"}, "notes_on_the_results": {"notes": ["VASP then ran DD-RSH-CAM on five of the defect's structures and on the perfect cell, with the atoms held. Those are the states that were stable in r²SCAN or might become so, and the hybrid hasn't tested any other charge. The valence-band top is the perfect cell's highest level, moved by r²SCAN's step from its k-point to the true top, and the gap of 7.0 eV is DD-RSH-CAM's by our DFT code. These values leave out spin–orbit coupling, which narrows the ground state's gap by 0.04 eV. The 4f electrons of Ho are held in the core, so any band edge, level or trapping that they would bring is left out. DD-RSH-CAM's share of exact exchange falls from 100% at short range to 23% at long range, which is the inverse of the crystal's electronic permittivity, and is half way between at 0.3 Å. Where a band edge is made of d levels whose shell isn't full, DD-RSH-CAM's gap can be far too wide: by 1 to 3 eV in the monoxides from MnO to NiO (Liu et al., 2020, J. Phys.: Condens. Matter 32, 015502). In our tests it is 0.7 eV too wide in TiO₂, whose shell is empty, and in LiCoO₂, whose cobalt has no moment, it is 6.5 eV where HSE06 gives 4.2.", "As the Fermi level rises through the gap, the defect's charge goes from +2 to +1, then 0, then −1, then −2. (+2/+1) lies 4.29 eV above the valence-band top and 2.68 eV below the conduction-band bottom. (+1/0) lies 4.66 eV above the valence-band top and 2.32 eV below the conduction-band bottom. (0/−1) lies 5.96 eV above the valence-band top and 1.01 eV below the conduction-band bottom. (−1/−2) lies 6.35 eV above the valence-band top and 0.63 eV below the conduction-band bottom.", "At a charge of +2, its 2 nearest Ta (at first 1.94 to 2.34 Å away) move by 0.1 to 0.6 Å outwards, and its nearest Ho (at first 2.32 Å away) moves about 0.2 Å outwards. At a charge of +1, with one unpaired electron and 63% of the atoms' spin on one Ta, its 2 nearest Ta (at first 1.94 to 2.34 Å away) move about 0.1 Å outwards, and its nearest Ho (at first 2.32 Å away) moves about 0.1 Å outwards. At a charge of 0, its 2 nearest Ta (at first 1.94 to 2.34 Å away) move by under 0.05 Å on average, and its nearest Ho (at first 2.32 Å away) moves by under 0.05 Å on average. At a charge of −1, with one unpaired electron and 73% of the atoms' spin on one Ta, its 2 nearest Ta (at first 1.94 to 2.34 Å away) move about 0.1 Å inwards, and its nearest Ho (at first 2.32 Å away) moves about 0.05 Å inwards. At a charge of −2, with two unpaired electrons and 69% of the atoms' spin on two Ta, its 2 nearest Ta (at first 1.94 to 2.34 Å away) move about 0.15 Å inwards, and its nearest Ho (at first 2.32 Å away) moves about 0.05 Å inwards.", "Where a closed shell's last filled and first empty orbitals lay close in energy and were at least partly localised, our DFT code relaxed it in r²SCAN both without spin and as a triplet. For the charge of −2, where they lay 0.52 eV apart, the triplet was then relaxed in VASP too, and there it lies 0.06 eV lower than the closed shell, and so takes its place. So the spin at −2 is unsure in r²SCAN. Our DFT code then ran DD-RSH-CAM on both spins, each held at its own structure in r²SCAN. The higher spin's energy is VASP's for the closed shell plus our DFT code's difference, and its atoms' spins are our DFT code's, by Hirshfeld's partition. In DD-RSH-CAM the triplet at −2 is 0.26 eV lower than the closed shell, and takes its place. No state with opposed spins and no net moment was sought.", "At a charge of −2, DD-RSH-CAM leaves a force of 0.8 eV/Å, net of any in the perfect cell, on an atom, so that state might gain up to some tenths of an eV by relaxing.", "Each charge's spin was chosen at a k-point that splits degenerate levels, and in PBEsol unless another came close there or a triplet was run as above, so a higher one may be the true one.", "In the study in r²SCAN, the last electron at a charge of −1 and −2 is bound hardly more deeply, if at all, than one that traps itself in the perfect crystal, which gains 0.63 eV with its self-interaction avoided. So it may belong or pass to the host, and those charges may not be stable.", "Another form of this crystal is 3 meV per atom lower, so this one may be unstable to a distortion that this supercell can't hold."]}, "run_times": {"this_property": ["Our DFT code, r²SCAN DFPT permittivity and Born charges with their ground state (12 atoms, 75 k-points, 144-point k-mesh for the field's response in a reduced basis, 672-point k-mesh for the sum of the electric susceptibility): 6.8 min on 4 vCPUs (Intel Xeon 6975P-C).", "Our DFT code, RPA@r²SCAN dielectric matrix at one q-point with its ground state (12 atoms, 4 k-points, 1,301 empty bands, 150 eV screening cutoff): 20 s on 16 vCPUs (Intel Xeon).", "Our DFT code, DD-RSH-CAM single point (12 atoms, 45 k-points): 17 s on 16 vCPUs (AMD EPYC).", "Our DFT code, DD-RSH-CAM's screened stand-in single point with band energies (12 atoms, 45 k-points, bands at 4 k-points): 75 s on 16 vCPUs (Intel Xeon).", "Our DFT code, r²SCAN single point (12 atoms, 75 k-points): 6 s on 4 vCPUs (AMD EPYC 9R45).", "Our DFT code, HSE06 single point with band energies (12 atoms, 45 k-points, bands at 4 k-points): 52 s on 16 vCPUs (Intel Xeon).", "Our DFT code, r²SCAN single point with band energies (12 atoms, 147 k-points, bands at 4 k-points): 11 s on 4 vCPUs (Intel Xeon 6975P-C).", "Our DFT code, r²SCAN DFPT Γ-point phonons, permittivity and Born charges with their ground state (12 atoms, 75 k-points, 144-point k-mesh for the field's response in a reduced basis, 672-point k-mesh for the sum of the electric susceptibility): 11 min on 4 vCPUs (Intel Xeon 6975P-C).", "pydefect, finite-size charge corrections, 20 runs: 2 to 4 s each on 4 vCPUs, summing to 49 s.", "Our DFT code, r²SCAN relaxation of a supercell's atoms, to compare its spins, 2 runs (59 atoms, 1 k-point): 2.1 min (3 steps) and 6.5 min (spin-polarised, 5 steps) on 4 vCPUs (Intel Xeon).", "Our DFT code, DD-RSH-CAM single point of a supercell, to compare its spins, 2 runs (59 atoms, 1 k-point): 2.4 min and 7.1 min (spin-polarised) on 4 vCPUs (Intel Xeon).", "Its runs, timed or not, include those on the perfect crystal, and the semilocal search for the defect's structures."]}}